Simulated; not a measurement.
{"material": "amorphous Sr₀.₉Zn₀.₁O₀.₈₆N₀.₁ on monolayer WS₂", "family": "amorphous insulators on monolayer channels", "design": {"channel": "WS2", "host": "Sr", "guest": "Zn", "share": 0.1, "nitrogen": 0.1}, "what": "one cell of amorphous Sr₀.₉Zn₀.₁O₀.₈₆N₀.₁", "formula": "Sr48Zn5N4O47", "method": "Quenched from the melt with the learned potential PET-MAD, which also gave the vibrations, and relaxed with its cell in r²SCAN (our DFT code). The gap with vibrations is from one snapshot, so its difference from the gap at rest is noisy. A gap is at Γ. It passes over one filled level for every 20 anions, and up to as many empty ones that are spread over fewer than ten atoms. The optical permittivity is from r²SCAN in VASP.", "check_against_measurements": {"summary": "This method failed its check, against 20 barriers for holes by photoemission on MoS₂ and WS₂ of one or more layers. A change of insulator was 1.31 eV off (root mean square), where 0.5 was allowed and predicting no change gives 1.28. The values were 1.0 eV off, and the worst, one each of TiO₂ and ZnO, 2.5 eV. Three changes of channel on silica were 0.95 eV off, against 0.57. Six conduction edges by internal photoemission were from 0.4 eV too low to 1.4 eV too high. These figures are from before hydrogen was tethered to the anions in the melt. The channel's gap, which the barrier for electrons subtracts, is unchecked, as are the density, the permittivity and the bonds.", "properties": {}}, "caveats": ["By our own rule, a cell is partly crystallised if its cations' strongest Bragg peak is over half a perfect crystal's. Glassy ones have 0.15 to 0.4 of it, and some lie between.", "The hybrid's gaps of these glasses can miss those of real films by about 2 eV either way. Silica's is 9.9 eV against a measured 8.9 (Afanas'ev and Stesmans, 2000)."], "quench_ps": 14.1, "partly_crystallised": false, "gap_ev": {"r2scan": 0.921, "hse06": 1.597, "dielectric_dependent_pbe0": 2.494, "dielectric_dependent_pbe0_with_vibrations": 2.64}, "cations": {"Sr": {"anions_around": 4.979, "median_bond_angstrom": 2.518}, "Zn": {"anions_around": 3.4, "median_bond_angstrom": 1.982}}, "largest_force_left_ev_angstrom": 0.038, "structure_from_learned_potential": {"lattice_angstrom": [[12.704, 0.0, 0.0], [0.0, 12.704, 0.0], [0.0, 0.0, 12.704]], "sites_fractional": [["O", 0.6531, 0.7211, 0.16], ["Sr", 0.8805, 0.0908, 0.2823], ["Sr", 0.7996, 0.6933, 0.5517], ["Sr", 0.7902, 0.5256, 0.7937], ["Sr", 0.5953, 0.5498, 0.5209], ["Sr", 0.1495, 0.9335, 0.7264], ["O", 0.514, 0.1496, 0.9902], ["Sr", 0.6789, 0.1221, 0.4749], ["O", 0.3356, 0.4906, 0.3394], ["Zn", 0.6735, 0.9152, 0.6051], ["Sr", 0.4428, 0.0564, 0.5847], ["O", 0.1782, 0.5708, 0.6475], ["N", 0.6212, 0.4667, 0.9567], ["Zn", 0.6443, 0.391, 0.0895], ["Sr", 0.6225, 0.8114, 0.3187], ["Sr", 0.7912, 0.8328, 0.0566], ["O", 0.0294, 0.0049, 0.8609], ["O", 0.6809, 0.1132, 0.289], ["Sr", 0.94, 0.9184, 0.505], ["O", 0.484, 0.9062, 0.1984], ["Sr", 0.8653, 0.5845, 0.2816], ["Sr", 0.0212, 0.8082, 0.2525], ["O", 0.2573, 0.4589, 0.9517], ["Sr", 0.1411, 0.8809, 0.9919], ["O", 0.6691, 0.3857, 0.7282], ["O", 0.6567, 0.6432, 0.6779], ["Sr", 0.1754, 0.564, 0.2616], ["O", 0.1898, 0.7187, 0.3835], ["O", 0.8579, 0.0946, 0.5225], ["O", 0.8166, 0.7043, 0.9008], ["Sr", 0.6056, 0.0421, 0.8253], ["Sr", 0.455, 0.8181, 0.5397], ["Sr", 0.0098, 0.6174, 0.0184], ["O", 0.7771, 0.1351, 0.822], ["O", 0.7439, 0.2434, 0.0557], ["O", 0.4505, 0.1922, 0.4593], ["O", 0.7548, 0.5584, 0.4314], ["Sr", 0.4016, 0.804, 0.8009], ["O", 0.2894, 0.8157, 0.6515], ["Sr", 0.9481, 0.7483, 0.7668], ["Sr", 0.6797, 0.7894, 0.7994], ["O", 0.0855, 0.0358, 0.5933], ["O", 0.3561, 0.9359, 0.4259], ["O", 0.3957, 0.6411, 0.1333], ["O", 0.2006, 0.0507, 0.0467], ["Sr", 0.8932, 0.3694, 0.0539], ["Sr", 0.4747, 0.05, 0.3253], ["O", 0.0496, 0.9918, 0.3337], ["Sr", 0.8867, 0.114, 0.9776], ["Sr", 0.7745, 0.2513, 0.6639], ["Sr", 0.5303, 0.3133, 0.5885], ["O", 0.8437, 0.0005, 0.1196], ["Sr", 0.5024, 0.5542, 0.2611], ["Sr", 0.0292, 0.4551, 0.7307], ["N", 0.5165, 0.3598, 0.1782], ["Sr", 0.0203, 0.1885, 0.5015], ["O", 0.5397, 0.9016, 0.7053], ["O", 0.0617, 0.8022, 0.62], ["Sr", 0.3235, 0.5807, 0.4966], ["Sr", 0.4355, 0.4831, 0.0237], ["N", 0.8009, 0.8736, 0.6653], ["O", 0.1652, 0.2931, 0.2639], ["O", 0.6927, 0.3165, 0.4861], ["O", 0.029, 0.2361, 0.0122], ["Sr", 0.1609, 0.3541, 0.0773], ["Sr", 0.3018, 0.4999, 0.7689], ["O", 0.1427, 0.7314, 0.1191], ["O", 0.9382, 0.4779, 0.8989], ["Sr", 0.3583, 0.3062, 0.3217], ["O", 0.0221, 0.4975, 0.38], ["Zn", 0.0319, 0.3701, 0.2901], ["Sr", 0.0501, 0.6415, 0.5024], ["Sr", 0.6618, 0.072, 0.107], ["Sr", 0.7375, 0.598, 0.0499], ["Sr", 0.8989, 0.039, 0.7145], ["Sr", 0.5111, 0.7838, 0.057], ["Sr", 0.3866, 0.0164, 0.0542], ["O", 0.3704, 0.1493, 0.1966], ["O", 0.5921, 0.9474, 0.484], ["O", 0.4102, 0.627, 0.8598], ["Sr", 0.3465, 0.7819, 0.2794], ["Sr", 0.5516, 0.5277, 0.779], ["O", 0.5792, 0.1511, 0.669], ["O", 0.9183, 0.5863, 0.6552], ["Sr", 0.7051, 0.3101, 0.2907], ["O", 0.3327, 0.8545, 0.9646], ["O", 0.9019, 0.7048, 0.1391], ["O", 0.9544, 0.3162, 0.6282], ["Zn", 0.4738, 0.2345, 0.1125], ["Sr", 0.8674, 0.4137, 0.4821], ["Sr", 0.6431, 0.2789, 0.8921], ["O", 0.0362, 0.4696, 0.1492], ["O", 0.9185, 0.7549, 0.406], ["Zn", 0.1764, 0.7145, 0.6961], ["Sr", 0.1842, 0.8972, 0.4735], ["O", 0.1293, 0.7427, 0.8451], ["O", 0.6315, 0.9014, 0.9576], ["Sr", 0.269, 0.6656, 0.9906], ["Sr", 0.175, 0.1088, 0.2223], ["Sr", 0.1405, 0.1461, 0.9078], ["O", 0.4338, 0.4805, 0.629], ["O", 0.7609, 0.4563, 0.1744], ["O", 0.9156, 0.2772, 0.3323], ["N", 0.4934, 0.685, 0.4099]]}, "structure_after_r2scan": {"lattice_angstrom": [[12.791, 0.049, -0.009], [0.049, 12.808, 0.196], [-0.009, 0.196, 12.545]], "sites_fractional": [["O", 0.6622, 0.7244, 0.1566], ["Sr", 0.8844, 0.1003, 0.2721], ["Sr", 0.7969, 0.698, 0.551], ["Sr", 0.7863, 0.5259, 0.795], ["Sr", 0.5935, 0.5494, 0.5193], ["Sr", 0.1474, 0.9311, 0.7268], ["O", 0.5274, 0.1519, 0.9943], ["Sr", 0.682, 0.1192, 0.4759], ["O", 0.3258, 0.4891, 0.3354], ["Zn", 0.6693, 0.9157, 0.6028], ["Sr", 0.4451, 0.0502, 0.5823], ["O", 0.1728, 0.5728, 0.65], ["N", 0.6204, 0.4753, 0.9594], ["Zn", 0.6308, 0.4171, 0.1014], ["Sr", 0.6196, 0.8064, 0.3171], ["Sr", 0.7929, 0.8293, 0.0478], ["O", 0.0348, 0.0084, 0.8619], ["O", 0.6841, 0.106, 0.2878], ["Sr", 0.94, 0.9232, 0.5004], ["O", 0.4867, 0.9063, 0.1951], ["Sr", 0.8601, 0.592, 0.2825], ["Sr", 0.0016, 0.8251, 0.2372], ["O", 0.2525, 0.4617, 0.9538], ["Sr", 0.1429, 0.8847, 0.9938], ["O", 0.6687, 0.3801, 0.736], ["O", 0.6526, 0.6415, 0.6763], ["Sr", 0.1675, 0.5752, 0.2621], ["O", 0.1968, 0.7143, 0.3946], ["O", 0.8607, 0.0979, 0.5237], ["O", 0.813, 0.702, 0.8942], ["Sr", 0.6123, 0.0436, 0.8226], ["Sr", 0.4502, 0.8153, 0.5351], ["Sr", 0.0157, 0.612, 0.0141], ["O", 0.781, 0.1346, 0.8267], ["O", 0.7706, 0.22, 0.0707], ["O", 0.4471, 0.1908, 0.4581], ["O", 0.7539, 0.565, 0.4357], ["Sr", 0.4021, 0.8035, 0.7989], ["O", 0.2867, 0.8173, 0.6514], ["Sr", 0.9454, 0.7482, 0.7651], ["Sr", 0.6743, 0.7864, 0.7968], ["O", 0.0854, 0.0376, 0.592], ["O", 0.3528, 0.9345, 0.4176], ["O", 0.3957, 0.6455, 0.1299], ["O", 0.2058, 0.0498, 0.0471], ["Sr", 0.8987, 0.3637, 0.0688], ["Sr", 0.4772, 0.048, 0.3237], ["O", 0.0474, 0.9935, 0.3324], ["Sr", 0.8972, 0.1075, 0.9818], ["Sr", 0.7741, 0.2518, 0.6648], ["Sr", 0.5302, 0.3077, 0.5858], ["O", 0.8613, 0.9814, 0.1255], ["Sr", 0.4901, 0.5514, 0.264], ["Sr", 0.0236, 0.4556, 0.7319], ["N", 0.5138, 0.361, 0.1833], ["Sr", 0.0201, 0.192, 0.4981], ["O", 0.5357, 0.9033, 0.7037], ["O", 0.0595, 0.8044, 0.6173], ["Sr", 0.3189, 0.5789, 0.494], ["Sr", 0.4297, 0.4902, 0.0204], ["N", 0.7976, 0.8748, 0.665], ["O", 0.1606, 0.2837, 0.2776], ["O", 0.6906, 0.3147, 0.4827], ["O", 0.0367, 0.233, 0.0221], ["Sr", 0.1671, 0.3506, 0.0869], ["Sr", 0.2985, 0.5019, 0.7694], ["O", 0.1456, 0.737, 0.1255], ["O", 0.9317, 0.4761, 0.9054], ["Sr", 0.3545, 0.3035, 0.3224], ["O", 0.016, 0.503, 0.3793], ["Zn", 0.034, 0.3745, 0.2938], ["Sr", 0.046, 0.6449, 0.5021], ["Sr", 0.6696, 0.0597, 0.1081], ["Sr", 0.7458, 0.5987, 0.047], ["Sr", 0.8992, 0.0375, 0.7141], ["Sr", 0.5144, 0.7841, 0.0566], ["Sr", 0.3913, 0.0189, 0.0527], ["O", 0.3718, 0.1522, 0.193], ["O", 0.5875, 0.9463, 0.4787], ["O", 0.4074, 0.6246, 0.8583], ["Sr", 0.3415, 0.783, 0.2757], ["Sr", 0.5485, 0.5216, 0.7769], ["O", 0.5873, 0.1422, 0.6567], ["O", 0.9157, 0.5911, 0.6587], ["Sr", 0.7059, 0.3011, 0.2842], ["O", 0.3336, 0.8587, 0.961], ["O", 0.9055, 0.6997, 0.1293], ["O", 0.9524, 0.3191, 0.6273], ["Zn", 0.4802, 0.2358, 0.1146], ["Sr", 0.863, 0.4132, 0.4763], ["Sr", 0.6613, 0.281, 0.9138], ["O", 0.0435, 0.4678, 0.1501], ["O", 0.9149, 0.7612, 0.3991], ["Zn", 0.1738, 0.7153, 0.6956], ["Sr", 0.1827, 0.8941, 0.4713], ["O", 0.1264, 0.7436, 0.8478], ["O", 0.6346, 0.9011, 0.9555], ["Sr", 0.267, 0.6727, 0.9895], ["Sr", 0.1783, 0.1049, 0.2266], ["Sr", 0.1417, 0.1495, 0.9085], ["O", 0.4306, 0.4725, 0.63], ["O", 0.7598, 0.456, 0.1778], ["O", 0.9136, 0.2833, 0.3289], ["N", 0.4876, 0.6823, 0.4078]]}, "run_times": ["r²SCAN and HSE06 on the channel in our DFT code, 2 runs (3 to 12 atoms): 22 to 28 s each on 16 vCPUs (AMD EPYC, Intel Xeon).", "melt, quench and vibrations of the glass with PET-MAD, 6 runs (104 atoms): 2,010 to 2,328 s each on 4 vCPUs (AMD EPYC).", "r²SCAN relaxation of the glass in our DFT code, 6 runs (104 atoms): 210 to 1,118 s each on 16 vCPUs (AMD EPYC, Intel Xeon).", "levels of the glass in our DFT code, once with HSE06 and twice with dielectric-dependent PBE0, 6 runs (104 atoms): 412 to 640 s each on 16 vCPUs (AMD EPYC, Intel Xeon).", "melt and quench of the film with PET-MAD, 16 runs (127 atoms): 1,657 to 3,925 s each on 4 vCPUs (AMD EPYC).", "relaxation of the sheet on the film with PET-MAD and D3, 16 runs (163 atoms): 245 to 634 s each on 4 vCPUs (AMD EPYC).", "r²SCAN+rVV10 relaxation of the stack in our DFT code, 16 runs (163 atoms): 104 to 286 s each on 16 vCPUs (AMD EPYC, Intel Xeon)."]}